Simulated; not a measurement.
{"formula": "La2PdCuSi2", "space_group": "P-6m2", "property": "relaxed structure and formation energy", "method": {"name": "r²SCAN", "program": "dft", "known_error": "On alloys and other crystals with few anions or none in our tests, it missed measured formation enthalpies by 0.05 eV per atom and volumes by 1.5% on average. Its competing phases and elements may have used any of our builds. Put on one zero, their energies agreed within 0.13 meV per atom in nine of ten, but about one magnetic run in fifty ended in another state."}, "notes": ["A learned potential took the relaxation's first steps, and DFT finished it. No distortion of lower symmetry was looked for, except any that an order of spins or orbitals brings, so the crystal may be unstable against one.", "The hull is built from a list of measured and predicted phases of these elements, in the same method. Most of those were relaxed by a learned potential and then loosely by DFT, which in a few left the potential's cell as it was.", "In our tests the cohesive energies of 22 transition metals missed by 0.4 eV per atom on average, and a compound carries its elements' errors in proportion.", "The states at the Fermi level are averaged over about 0.1 eV.", "A label such as Si1 counts that element's sites, in the structure's order.", "The formation energy is relative to double hcp La, fcc Pd (ferromagnetic in r²SCAN, unlike the real metal; the moments lower that metal by about 10 meV per Pd atom), fcc Cu and diamond Si.", "Our list of phases has no other structure of this formula, so none was compared."], "values": {"formation_energy_eV_per_atom": -0.822, "energy_above_hull_meV_per_atom": 10, "cohesive_energy_eV_per_atom": 5.02, "band_gap_eV": 0.0, "states_at_fermi_level_per_eV_per_atom": 0.3, "unenhanced_sommerfeld_coefficient_mJ_per_K2_per_mol_of_atoms": 0.71, "density_g_per_cm3": 6.32, "volume_Å3_per_atom": 22.08, "magnetic_order": "none", "dimensions_of_bonding": 3, "is_polar": false, "nearest_neighbours_Å": {"Cu–Si": 2.44, "Pd–Si": 2.44, "La–Pd": 3.24}, "neighbours": {"La": "3 Pd at 3.24 Å, 6 Si (3 at 3.24 and 3 at 3.25 Å) and 3 Cu at 3.25 Å", "Pd": "3 Si at 2.44 Å and 6 La at 3.24 Å", "Cu": "3 Si at 2.44 Å and 6 La at 3.25 Å", "Si1": "3 Cu at 2.44 Å and 6 La at 3.25 Å", "Si2": "3 Pd at 2.44 Å and 6 La at 3.24 Å"}, "lowest_mixture_of_other_formulas": [{"formula": "LaCuSi", "space_group": "P6_3/mmc", "share_of_atoms": 0.5, "formation_energy_eV_per_atom": -0.669, "structure_is_from": "the Materials Project"}, {"formula": "LaPdSi", "space_group": "P2_1/c", "share_of_atoms": 0.5, "formation_energy_eV_per_atom": -0.994, "structure_is_from": "the Materials Project"}], "energy_above_that_mixture_meV_per_atom": 10}, "structure": {"cell": {"a": 4.229, "c": 8.555}, "sites": [["La", "2g", 0, 0, 0.2495], ["Pd", "1c", "1/3", "2/3", 0], ["Cu", "1f", "2/3", "1/3", 0.5], ["Si", "1d", "1/3", "2/3", 0.5], ["Si", "1e", "2/3", "1/3", 0]], "relaxed_in": "r²SCAN", "before_relaxation": {"source": "a calculated one from the Open Quantum Materials Database", "space_group": "P-6m2", "cell": {"a": 4.242, "c": 8.488}, "sites": [["La", "2g", 0, 0, 0.2509], ["Pd", "1c", "1/3", "2/3", 0], ["Cu", "1f", "2/3", "1/3", 0.5], ["Si", "1d", "1/3", "2/3", 0.5], ["Si", "1e", "2/3", "1/3", 0]]}}, "notes_on_the_results": {"notes": ["No lower state came from starting with parallel spins."]}, "run_times": {"relaxation_and_ground_state": ["The learned potential PET-MAD, first guess at the structure, which DFT may not use (6 atoms): 11 s on 4 vCPUs (AMD EPYC).", "r²SCAN single point, 5 runs (6 atoms): from 8 s (324 k-points, light settings) to 15 s (864 k-points) on 4 vCPUs (AMD EPYC), summing to 59 s.", "r²SCAN relaxation (6 atoms, 405 k-points, 5 steps): 22 s on 4 vCPUs (AMD EPYC).", "r²SCAN single point with band energies (6 atoms, 405 k-points, bands at 158 k-points): 18 s on 4 vCPUs (AMD EPYC).", "Together these used 7.3 vCPU-minutes."]}}